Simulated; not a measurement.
{"formula": "RhO(OH)", "space_group": "Pmn2_1", "property": "effective masses", "method": {"name": "r²SCAN without spin–orbit coupling or phonons, as the bare bands' conductivity masses, averaged over each edge's carriers at 300 K", "program": "The DFT code and BoltzTraP2 26.3.1", "known_error": "We have no test on the edges of a gap that may lie between d levels, whose masses depend strongly on the functional."}, "notes": ["A carrier's mass is the harmonic mean over directions.", "The distance to the next band is the least at one k-point, among the states within 0.1 eV of the edge.", "Coordinates of k are in the reciprocal axes of the conventional cell.", "The remaining notes are on the crystal's structure and ground state.", "In our tests on compounds of Rh, Ir, Pd, Pt or Au with oxygen or a halogen, the gap in r²SCAN was typically 30 to 50% narrower than HSE06's, which may itself be too wide."], "caution": "Some of these results are doubtful; see the notes after them.", "values": {"electron_mass_mₑ": 1.8, "electron_masses_by_direction_mₑ": {"along a": 1.7, "along b": 1.7, "along c": 2.1}, "electron_density_of_states_mass_mₑ": 3.2, "effective_density_of_conduction_states_at_300_K_per_cm3": 1.4e+20, "conduction_bottom_at": "near k = (0, 0, 0.17)", "distance_to_the_next_conduction_band_eV": 0.14, "hole_mass_mₑ": 2.5, "hole_masses_by_direction_mₑ": {"along b": 1.6, "along c": 3.4, "along a": 3.9}, "hole_density_of_states_mass_mₑ": 8.3, "effective_density_of_valence_states_at_300_K_per_cm3": 6e+20, "valence_top_at": "near k = (0.4, 0, 0.25)", "distance_to_the_next_valence_band_eV": 0.0}, "structure": {"cell": {"a": 3.094, "b": 4.312, "c": 4.937}, "sites": [["Rh", "2a", 0, 0.2424, 0], ["O", "2a", 0, 0.0178, 0.362], ["O", "2a", 0, 0.4853, 0.6405], ["H", "2a", 0, 0.2848, 0.5143]], "relaxed_in": "r²SCAN", "starting_structure": "a calculated one from the Open Quantum Materials Database"}, "ground_state": {"method": "r²SCAN", "program": "dft", "energy_above_hull_meV_per_atom": 0, "magnetic_order": "none"}, "notes_on_the_results": {"notes": ["HSE06 puts the conduction bottom at Γ, so the electrons' masses may differ from these.", "The gap of these bands, 1.36 eV, is well under HSE06's with spin–orbit coupling, 2.78, but HSE06 can overstate the gaps of such compounds, so either may be the nearer."]}, "run_times": {"this_property": ["r²SCAN single point with band energies, 6 runs (8 atoms, 144 k-points): from 6 s (bands at 2 k-points) to 22 s (bands at 320 k-points) on 4 vCPUs (Intel Xeon), summing to 76 s.", "BoltzTraP2, band interpolation and Boltzmann transport (8 atoms, 4 bands, 644 irreducible k-points): 21 s on 4 vCPUs (AMD EPYC).", "Together these used 6.5 vCPU-minutes."]}}